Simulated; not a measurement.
{"formula": "C34H28N4", "space_group": "C2/m", "property": "effective masses", "method": {"name": "r²SCAN+rVV10 without spin–orbit coupling or phonons, as the bare bands' conductivity masses, averaged over each edge's carriers at 300 K", "program": "The DFT code and BoltzTraP2 26.3.1"}, "notes": ["A carrier's mass is the harmonic mean over directions.", "The distance to the next band is the least at one k-point, among the states within 0.1 eV of the edge.", "A density-of-states mass gives the effective density of states at 300 K, and can lie under the conductivity mass where a band isn't parabolic.", "Values are capped at 50 mₑ. A heavier mass is only rough, and the interpolation's noise can make it far too light.", "Coordinates of k are in the reciprocal axes of the conventional cell."], "caution": "The crystal's structure or ground state is in some doubt; see the notes after the results.", "values": {"electron_mass_mₑ": 14, "electron_masses_by_direction_mₑ": {"at 19° from the normal to the ab plane": 7.7, "at 19° from a": 20, "along b": 28}, "electron_density_of_states_mass_mₑ": 9.8, "effective_density_of_conduction_states_at_300_K_per_cm3": 7.7e+20, "conduction_bottom_at": "near k = (1, 0.22, 0)", "distance_to_the_next_conduction_band_eV": 0.81, "hole_mass_mₑ": 24, "hole_masses_by_direction_mₑ": {"along b": 9.3, "at 2° from a": "over 50", "at 2° from the normal to the ab plane": "over 50"}, "hole_density_of_states_mass_mₑ": 10, "effective_density_of_valence_states_at_300_K_per_cm3": 8.5e+20, "valence_top_at": "zone-boundary point k = (1, 0, −0.5)", "distance_to_the_next_valence_band_eV": 0.5}, "structure": {"cell": {"a": 19.149, "b": 6.62, "c": 12.588, "beta": 127.31}, "sites": [["C", "4i", 0.0144, 0, 0.4031], ["C", "4i", 0.0708, 0, 0.6355], ["C", "4i", 0.0854, 0, 0.5383], ["C", "4i", 0.1245, 0, 0.2457], ["C", "4i", 0.1431, 0, 0.7736], ["C", "4i", 0.1679, 0, 0.1761], ["C", "4i", 0.1725, 0, 0.5781], ["C", "4i", 0.268, 0, 0.2763], ["C", "4i", 0.312, 0, 0.4141], ["C", "4i", 0.3177, 0, 0.2288], ["C", "4i", 0.4039, 0, 0.5048], ["C", "4i", 0.4094, 0, 0.315], ["C", "4i", 0.4497, 0, 0.6465], ["C", "4i", 0.4536, 0, 0.4553], ["C", "4i", 0.4609, 0, 0.2672], ["C", "8j", 0.138, 0.8105, 0.0879], ["H", "4i", 0.0254, 0, 0.3285], ["H", "4i", 0.0532, 0, 0.1699], ["H", "4i", 0.2759, 0, 0.4548], ["H", "4i", 0.2852, 0, 0.1222], ["H", "4i", 0.411, 0, 0.6833], ["H", "4i", 0.4266, 0, 0.16], ["H", "8j", 0.0664, 0.1895, 0.0141], ["H", "8j", 0.1426, 0.1343, 0.308], ["H", "8j", 0.1573, 0.3262, 0.1482], ["H", "8j", 0.1663, 0.1957, 0.0345], ["N", "4i", 0.2018, 0, 0.8858], ["N", "4i", 0.2435, 0, 0.6113]], "relaxed_in": "r²SCAN+rVV10", "starting_structure": "a measured one from the Crystallography Open Database"}, "ground_state": {"method": "r²SCAN+rVV10", "program": "dft", "energy_above_hull_meV_per_atom": 189, "magnetic_order": "none"}, "notes_on_the_results": {"notes": ["The conduction band comes within 0.02 eV of its bottom at the zone-boundary point k = (1, 0, 0) too.", "The valence band comes within 0.02 eV of its top at the zone-boundary point k = (1, 0, 0) too.", "Holes, whose edge lies at the zone-boundary point k = (1, 0, −0.5): 9.33 mₑ along b, 73 at 2° from a and 510 at 2° from the normal to the ab plane, with a harmonic mean of 24.4. Their band comes within 0.02 eV of that edge at the zone-boundary point k = (1, 0, 0), where the gap counts as direct. Their density-of-states mass, with all bands and valleys, is 10.5 mₑ. At the edge's own wavevector, the next band lies 0.55 eV lower. Among the states within 0.1 eV of the edge, that vertical distance falls to about 0.50 eV.", "The remaining notes are on the crystal's structure and ground state.", "Its volume ends 6% smaller than in the measured structure from which it began. The calculation leaves out thermal and zero-point expansion.", "In our tests on crystals of molecules, so narrow a gap in r²SCAN+rVV10 was typically 25 to 40% narrower than HSE06's, which may itself be too narrow."], "on_the_method": {"known_error": "We have no test on crystals of molecules or on bands as narrow as its electrons' and holes', whose masses depend strongly on the functional, and whose real carriers often hop as small polarons."}}, "run_times": {"this_property": ["r²SCAN+rVV10 single point with band energies, 4 runs (66 atoms, 24 k-points): from 12 s (bands at 35 k-points) to 52 s (bands at 320 k-points) on 16 vCPUs (AMD EPYC), summing to 2.0 min.", "BoltzTraP2, band interpolation and Boltzmann transport (66 atoms, 2 bands, 135 irreducible k-points): 3 s on 4 vCPUs (AMD EPYC).", "Together these used 32 vCPU-minutes."]}}